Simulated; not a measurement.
{"formula": "LaRhO3", "space_group": "Pnma", "property": "an insulator's quasiparticle gap, as photoemission measures it", "method": {"name": "G₀W₀, starting from the crystal as relaxed in r²SCAN", "program": "dft", "settings": {"start": "HSE06"}, "as_run": ["G₀W₀ from HSE06, by the DFT code, on the structure that r²SCAN relaxed in the DFT code, with the screening's full dependence on frequency and without spin–orbit coupling or phonons."], "by_quantity": ["band gap, least direct gap: G₀W₀ from HSE06"], "in_general": "One step of many-body perturbation theory corrects a starting functional's band edges for screened exchange and correlation. Excitons, phonons and spin–orbit coupling, which usually lower absorption edges, are left out. Started from r²SCAN it averaged 0.1 eV above 24 simple solids' measured gaps, and started from HSE06 0.3, scattering by 0.2. From r²SCAN, shallow filled d levels left gaps too narrow, by 1.4 eV in CuCl and 0.5 in ZnO, probably partly because our basis is incomplete. The DFT code calculates the quasiparticle levels. Our own scripts extrapolate them in plane waves and k-points, interpolate the corrections onto the crystal's denser bands, and for heavy atoms may estimate spin–orbit coupling from its effect in r²SCAN."}, "notes": ["G₀W₀ from HSE06, by the DFT code, on the structure that r²SCAN relaxed in the DFT code, with the screening's full dependence on frequency and without spin–orbit coupling or phonons."], "values": {"band_gap_by_G₀W₀_from_HSE06_in_eV": 2.46, "least_direct_gap_by_G₀W₀_from_HSE06_in_eV": 2.46, "excess_of_the_least_direct_gap_over_the_band_gap_by_G₀W₀_from_HSE06_in_eV": 0}, "structure": {"cell": {"a": 5.751, "b": 7.904, "c": 5.516}, "sites": [["La", "4c", 0.0616, 0.25, 0.4843], ["Rh", "4a", 0, 0, 0], ["O", "4c", 0.4759, 0.25, 0.5966], ["O", "8d", 0.2004, 0.5493, 0.6951]], "relaxed_in": "r²SCAN", "starting_structure": "a measured one from the Crystallography Open Database"}, "notes_on_the_results": {"notes": ["Band gap by G₀W₀: 2.46 eV, direct, at Γ. Other k-points, in another valley or along a flat band, lie so near an edge in energy that whether the gap is direct is too close to tell. Taken at face value, the conduction band is 0.03 eV higher at the zone-boundary point k = (0, 0.5, 0) than at Γ. Here k is in the reciprocal axes of the conventional cell.", "In HSE06, G₀W₀'s two edge states lie 2.13 eV apart. With bare exact exchange in place of HSE06's exchange and correlation they would lie 10.8 eV apart, so screening takes back 8.4 eV. The quasiparticles' weights Z are 0.76 at the top and 0.77 at the bottom.", "Convergence: 64 k-points, with the screening and the empty bands cut off at 100 eV, give an unconverged 2.30 eV. Extrapolating the mesh, from 32 and 64 points, changes that by 0.00 eV. Extrapolating the basis, by runs with harder PAW files and cutoffs of up to 260 eV on a coarser mesh, from r²SCAN, and by a remainder that is fitted to higher cutoffs in small cells, changes it by +0.17 eV. The numerical error is about ±0.07 eV, mostly from the basis.", "Spin–orbit coupling changes r²SCAN's gap by under 0.02 eV."], "on_the_method": {"caveats": ["The numerical error is about ±0.07 eV, mostly from the basis."], "uncertainty_of_the_calculation": {"band gap": "0.07 eV"}}}, "run_times": {"this_calculation": ["G₀W₀@HSE06 quasiparticle energies with their ground state (20 atoms, 32 k-points, 661 bands, 100 eV screening cutoff): 1.8 min on 16 vCPUs (AMD EPYC).", "G₀W₀@HSE06 quasiparticle energies with their ground state (20 atoms, 64 k-points, 661 bands, 100 eV screening cutoff): 2.5 min on 60 vCPUs (AMD EPYC).", "G₀W₀@r²SCAN quasiparticle energies with their ground state, 3 runs (20 atoms, 2 k-points): from 21 s (661 bands, 100 eV screening cutoff) to 65 s (1,299 bands, 165 eV screening cutoff) on 4 vCPUs (Intel Xeon), summing to 2.0 min.", "G₀W₀@r²SCAN quasiparticle energies with their ground state (20 atoms, 2 k-points, 2,479 bands, 260 eV screening cutoff): 47 s on 16 vCPUs (AMD EPYC).", "r²SCAN single point with band energies (20 atoms, 96 k-points, bands at 16 k-points): 14 s on 4 vCPUs (AMD EPYC).", "r²SCAN+SOC single point with band energies (20 atoms, 72 k-points, with a search for the band edges over many further k-points): 39 s on 16 vCPUs (AMD EPYC).", "Together these used 3.5 vCPU-hours."]}}